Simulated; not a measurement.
{"formula": "TaWB", "space_group": "Cmcm", "property": "relaxed structure and formation energy", "method": {"name": "r²SCAN", "program": "dft", "known_error": "On alloys and other crystals with few anions or none in our tests, it missed measured formation enthalpies by 0.05 eV per atom and volumes by 1.5% on average. Its competing phases and elements may have used any of our builds. Put on one zero, their energies agreed within 0.13 meV per atom in nine of ten, but about one magnetic run in fifty ended in another state."}, "notes": ["A learned potential took the relaxation's first steps, and DFT finished it. No distortion of lower symmetry was looked for, except any that an order of spins or orbitals brings, so the crystal may be unstable against one.", "The values with spin–orbit coupling rest on a further run, with no atom moved. All the others leave it out.", "The hull is built from a list of measured and predicted phases of these elements, in the same method. Most of those were relaxed by a learned potential and then loosely by DFT, which in a few left the potential's cell as it was.", "In our tests the cohesive energies of 22 transition metals missed by 0.4 eV per atom on average, and a compound carries its elements' errors in proportion.", "The states at the Fermi level are averaged over about 0.1 eV.", "The formation energy is relative to bcc Ta, bcc W and α-rhombohedral B.", "Our list of phases has no other structure of this formula, so none was compared."], "values": {"formation_energy_eV_per_atom": -0.589, "energy_above_hull_meV_per_atom": 21, "cohesive_energy_eV_per_atom": 7.96, "band_gap_eV": 0.0, "states_at_fermi_level_per_eV_per_atom": 0.29, "unenhanced_sommerfeld_coefficient_mJ_per_K2_per_mol_of_atoms": 0.68, "density_g_per_cm3": 16.22, "volume_Å3_per_atom": 12.81, "magnetic_order": "none", "formation_energy_with_spin_orbit_eV_per_atom": -0.592, "band_gap_with_spin_orbit_eV": 0.0, "states_at_fermi_level_with_spin_orbit_per_eV_per_atom": 0.23, "dimensions_of_bonding": 3, "is_polar": false, "nearest_neighbours_Å": {"B–B": 1.9, "Ta–B": 2.39, "W–B": 2.46}, "neighbours": {"Ta": "6 B (4 at 2.39 and 2 at 2.43 Å), 5 W (4 at 2.84 and 1 at 3.19 Å) and 6 Ta (2 at 3.01, 2 at 3.17 and 2 at 3.25 Å)", "W": "1 B at 2.46 Å, 8 W (4 at 2.71, 2 at 3.17 and 2 at 3.25 Å) and 5 Ta (4 at 2.84 and 1 at 3.19 Å)", "B": "2 B at 1.90 Å (113° apart), 6 Ta (4 at 2.39 and 2 at 2.43 Å) and 1 W at 2.46 Å"}, "lowest_mixture_of_other_formulas": [{"formula": "Ta2WB2", "space_group": "P4/mbm", "share_of_atoms": 0.833, "formation_energy_eV_per_atom": -0.732, "structure_is_by_analogy": true}, {"formula": "W", "share_of_atoms": 0.167}], "energy_above_that_mixture_meV_per_atom": 21}, "structure": {"cell": {"a": 3.253, "b": 14.91, "c": 3.17}, "sites": [["Ta", "4c", 0, 0.0858, 0.25], ["W", "4c", 0, 0.2997, 0.25], ["B", "4c", 0, 0.4649, 0.25]], "relaxed_in": "r²SCAN", "before_relaxation": {"source": "a calculated one from the Alexandria database", "space_group": "Cmcm", "cell": {"a": 3.273, "b": 14.998, "c": 3.183}, "sites": [["Ta", "4c", 0, 0.0857, 0.25], ["W", "4c", 0, 0.2998, 0.25], ["B", "4c", 0, 0.4652, 0.25]]}}, "notes_on_the_results": {"notes": ["The relaxed crystal is itself among the listed phases, one from Alexandria.", "No lower state came from starting with parallel spins.", "Its electrons could fill whole bands, but these overlap the next by at least 1.24 eV."]}, "run_times": {"relaxation_and_ground_state": ["The learned potential PET-MAD, first guess at the structure, which DFT may not use (6 atoms): 15 s on 4 vCPUs (Intel Xeon).", "r²SCAN single point, 5 runs (6 atoms): from 5 s (120 k-points, spin-polarised) to 18 s (1,200 k-points) on 4 vCPUs (Intel Xeon), summing to 47 s.", "r²SCAN relaxation, 2 runs (6 atoms): 11 s (1,200 k-points, 4 steps) and 19 s (512 k-points, 7 steps) on 4 vCPUs (Intel Xeon).", "r²SCAN single point with band energies (6 atoms, 540 k-points, bands at 456 k-points): 52 s on 4 vCPUs (Intel Xeon).", "r²SCAN single point with density of states (6 atoms, 240 k-points, 1,920-point k-mesh for the density of states): 8 s on 4 vCPUs (Intel Xeon 6975P-C).", "r²SCAN+SOC single point with density of states (6 atoms, 240 k-points, 1,920-point k-mesh for the density of states): 62 s on 4 vCPUs (Intel Xeon).", "Together these used 14 vCPU-minutes."]}}